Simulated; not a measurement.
{"formula": "Sc5MgBi3", "space_group": "P6_3/mcm", "property": "a calculation that gave no result", "of": {"calculation": "magnetocrystalline anisotropy", "settings": {"functional": "r2SCAN", "self-consistent": false}}, "method": {"name": "magnetocrystalline anisotropy, for the crystal as relaxed in r²SCAN", "program": "dft"}, "notes": ["The remaining notes are on the crystal's structure and ground state.", "r²SCAN can give a metal moments that are too large, or that the real one lacks, and can choose the wrong order."], "structure": {"cell": {"a": 8.948, "c": 6.148}, "sites": [["Sc", "4d", "1/3", "2/3", 0], ["Sc", "6g", 0.2844, 0, 0.25], ["Mg", "2b", 0, 0, 0], ["Bi", "6g", 0.6259, 0, 0.25]], "relaxed_in": "r²SCAN", "starting_structure": "a calculated one from the Alexandria database"}, "ground_state": {"method": "r²SCAN", "program": "dft", "energy_above_hull_meV_per_atom": 109, "magnetic_order": "ferromagnetic"}, "notes_on_the_results": {"notes": ["The anisotropy is not settled, since the spins' response to spin–orbit coupling could not be solved."]}, "run_times": {"this_calculation": ["r²SCAN single point with force-theorem magnetic anisotropy, stopped by an error (18 atoms, 150 k-points, spin-polarised): 88 s on 16 vCPUs (Intel Xeon)."]}}